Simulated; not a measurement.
{"formula": "Ti3Rh2Pt2", "space_group": "C2/m", "property": "optical response and colour of a metal", "method": {"name": "r²SCAN", "program": "dft", "known_error": "In our tests on 21 metals, its reflectance near 633 nm missed the measured one by 4 percentage points in the median, but by 19 to 28 in copper, TiN and AuAl₂, and in an earlier test by 38 in VN."}, "notes": ["The spectrum is that of independent particles, without local fields or spin–orbit coupling. The free electrons' damping isn't calculated, but taken as 0.1 eV. The transitions between bands are smeared by 0.1 eV, and their lifetimes, which would smooth peaks and dips, are left out.", "A reflectance is a flat surface's at normal incidence, and the colour is that of its mirror reflection in daylight. They and ε are means over polarisations. The film is free-standing and has that mean ε, and the sunlight is AM1.5G. The sphere is far smaller than the wavelength, and a value for a range is a mean over photon energy.", "The lowest plasmon is taken as the first energy at which ε₁ rises through zero with an ε₂ under 2, or under 5 if that zero is sharp. The strongest peak of energy loss can lie far higher. Over 8 eV ε₁ often grazes zero, so the plasmon can be many eV wide, and another zero could have counted. Its energy hasn't been tested against measurement."], "values": {"unscreened_plasma_energy_of_free_electrons_eV": 2.79, "least_unscreened_plasma_energy_over_polarisations_eV": 2.58, "polarisation_of_plasmon_and_onset": "in the direction in which the crystal conducts best", "lowest_plasmon_eV": 12.3, "interband_onset_eV": null, "reflectance_percent": {"450 nm": 56, "550 nm": 55, "633 nm": 54, "650 nm": 54}, "permittivity_at_633_nm": {"ε1": 11, "ε2": 27}, "interband_ε2": {"0.5 eV": 55, "0.75 eV": 46, "1 eV": 44, "1.25 eV": 32, "1.5 eV": 27, "2 eV": 27, "3 eV": 27, "5 eV": 11}, "colour_CIELAB": {"L*": 79, "a*": 0, "b*": -1, "C*": 1}, "sunlight_absorbed_by_an_opaque_piece_percent": 43, "daylight_through_a_10_nm_film_percent": 15, "width_of_hyperbolic_range_eV": 0.0, "absorption_of_a_small_sphere_in_water_um2_per_um3": {"400 to 700 nm": 8.3, "700 to 1350 nm": 3.9}, "mean_interband_ε2_from_800_to_2500_nm": 40}, "structure": {"cell": {"a": 8.535, "b": 3.892, "c": 6.542, "beta": 104.2}, "sites": [["Ti", "2a", 0, 0, 0], ["Ti", "4i", 0.401, 0, 0.2917], ["Rh", "4i", 0.3038, 0, 0.8757], ["Pt", "4i", 0.1306, 0, 0.4132]], "relaxed_in": "r²SCAN", "starting_structure": "a calculated one from the Alexandria database"}, "ground_state": {"method": "r²SCAN", "program": "dft", "energy_above_hull_meV_per_atom": 34, "magnetic_order": "none"}, "notes_on_the_results": {"notes": ["The free electrons' plasma energy is 2.79 eV (3.1 at 50° from a, 2.7 at 36° from c and 2.6 along b). The plasmon is given for light polarised in the direction in which the crystal conducts best. That polarisation's ε₁ first rises through zero at 0.58 eV, but with an ε₂ of 51 that is too damped to count as a plasmon. The lowest zero that is sharp, or has little loss, is the plasmon at 12.30 eV.", "For light polarised in the direction in which the crystal conducts best, the ε₂ of the transitions between bands is already over 1 at 0.3 eV, the lowest energy that is looked at, so no onset is given. A clear window, in which it stays under 1 just above the plasmon, is looked for only where the plasmon lies under 5 eV.", "At 633 nm, depending on the polarisation, the reflectance runs from 49 to 58%, a contrast of 9 points.", "The absorption of a small sphere of it in water has no strong, clear peak between 0.5 and 5 eV, but rises to 45 μm² per μm³ by 5 eV. The sphere's plasmon needs ε₁ near −3.5 and a small ε₂.", "From 2.89 eV to 3.34 eV, ε₁ is negative for one polarisation and positive for another, and that is the widest of several such stretches. But to count as hyperbolic it has to be larger in size than ε₂ in both, and no such range is 0.05 eV wide. Within that stretch it comes nearest at 3.14 eV, where ε is −4.3 + 26i along b and 5.3 + 31i nearly perpendicular to the bc plane."]}, "run_times": {"this_property": ["r²SCAN single point with independent-particle optics (7 atoms, 576 k-points, 288-point k-mesh for the optics, 122 bands, k·p interpolation between the k-points): 2.4 min on 4 vCPUs (AMD EPYC)."]}}